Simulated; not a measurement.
{"formula": "SiAs4Se8", "space_group": "F-43m", "property": "point defect", "of": {"defect": "Si on As's site"}, "method": {"name": "r²SCAN+rVV10 supercell at one k-point, searched from several starting structures in PBEsol, corrected for its size, and set against HSE06's band edges", "program": "VASP 6.6.1, with our DFT code for the band edges and the permittivity, and pydefect 0.10.1 for the correction"}, "notes": ["Charges from +1 to −1 were calculated, in a supercell of 52 atoms whose images lie 10.9 Å apart. There, at one mean-value k-point, away from Γ, VASP relaxed nine defect structures with PBEsol, and then, with r²SCAN+rVV10, the best at each charge that the defect held. A relaxation stops, often at its first step in the second functional, once it is predicted to gain under 4 meV more in the first or 8 meV in the second, and that gain is counted. One that runs out of steps may have up to 50 meV left. The size correction (after Kumagai and Oba) uses a static permittivity of 28."], "caution": "Some of these results are doubtful; see the notes after them.", "structure": {"cell": {"a": 10.911}, "sites": [["Si", "4a", 0, 0, 0], ["As", "16e", 0.3853, 0.3853, 0.3853], ["Se", "16e", 0.1207, 0.1207, 0.1207], ["Se", "16e", 0.6193, 0.6193, 0.6193]], "relaxed_in": "r²SCAN+rVV10", "starting_structure": "a calculated one from the Open Quantum Materials Database"}, "values": {"host_band_gap_eV": 1.03, "stable_charges": [1, 0, -1], "transition_levels": [{"charges": "+1/0", "above_valence_band_eV": 0.55, "below_conduction_band_eV": 0.48}, {"charges": "0/-1", "above_valence_band_eV": 0.78, "below_conduction_band_eV": 0.25}], "formation_energy_with_fermi_level_at_valence_band_top_eV": {"+1": 0.68, "0": 1.23, "-1": 2.02}, "formation_energy_with_fermi_level_in_mid_gap_eV": 1.2, "growth_for_these_energies": {"favours_the_defect": "most", "chemical_potentials_from_elements_at_0_K_eV": {"Si": -1.06, "As": 0.0}, "in_equilibrium_with": ["the phases into which the crystal would decompose, in its place", "elemental As", "solid As₂Se₃ from the Materials Project", "solid SiSe₂ (structure by analogy)"]}, "opposite_growth": {"chemical_potentials_from_elements_at_0_K_eV": {"Si": -1.51, "As": -0.34}, "in_equilibrium_with": ["the phases into which the crystal would decompose, in its place", "elemental Se", "solid As₂Se₃ from the Materials Project", "solid SiSe₂ (structure by analogy)"], "adds_to_formation_energy_eV": 0.11}, "unpaired_electrons": {"+1": 0, "0": 1, "-1": 0}, "capture_of_a_carrier": {"charge_before": -1, "captures": "hole", "zero_phonon_line_eV": 0.78, "relaxation_energy_eV": 0.24, "mean_phonon_energy_meV": 23, "huang_rhys_factor": 10.2, "classical_barrier_to_nonradiative_capture_eV": 0.31, "emission_peak_if_radiative_eV": 0.55, "emission_width_at_300_K_eV": 0.27}}, "ground_state": {"method": "r²SCAN+rVV10", "program": "our DFT code", "energy_above_hull_meV_per_atom": 49, "magnetic_order": "none"}, "notes_on_the_results": {"notes": ["Aligned by the mean electrostatic potential, HSE06's valence-band top lies 0.15 eV below r²SCAN+rVV10's, and its conduction-band bottom 0.18 eV above r²SCAN+rVV10's, whose gap is 0.69 eV with the supercell's settings. Unless it is said below, a deep level stays put while those edges move, so its depth changes by that edge's shift.", "At a charge of −1, it has 6 Se at 2.54 to 2.78 Å, where As had 6 Se at 2.56 to 2.89 Å. At a charge of 0, with one unpaired electron and 31% of the atoms' spin on one Si, it has 6 Se at 2.46 to 2.81 Å, where As had 6 Se at 2.56 to 2.89 Å. At a charge of +1, it has 6 Se at 2.42 to 2.76 Å, where As had 6 Se at 2.56 to 2.89 Å.", "These energies put the crystal 49 meV per atom above its competing phases of other formulas, so it is taken as level with them, which narrows the chemical potentials' range or fixes them.", "At a charge of −1 the defect can capture a hole from the valence-band top, which frees 0.78 eV. The atoms then move, by 3.8 amu^½ Å in mass-weighted distance, and give 0.24 eV to phonons, so the emission peaks at 0.55 eV. Of that relaxation, 0.07 eV is the correction for the cell's size, mostly for the ions' polarisation beyond it. The motion and its forces are only those within the cell. By the forces that set off that motion, the phonons' mean energy is 23 meV, and so the Huang–Rhys factor is 10. That makes the band 0.18 eV wide at half its height in the cold, and 0.27 eV at 300 K. The two states' parabolas cross 0.31 eV up, which is the classical barrier to capture without light. Any error in HSE06's gap passes into these energies. Stiff modes rule the phonons' mean energy, so the Huang–Rhys factor is a lower bound. In our tests in GaN, this method's emission peaks were 0.15 to 0.9 eV too low.", "The charge 0 is stable by only 0.11 eV, which is within this method's error, so it may not be stable at all. Only the nearest neighbours are listed, so longer bonds may be left out.", "The remaining notes are on the crystal's structure and ground state.", "At its size, the gap in r²SCAN+rVV10 is typically 20 to 40% too narrow, by our tests, and can be under half the real one."], "on_the_method": {"known_error": "This sort of defect wasn't checked systematically, but donors' levels deeper than 0.1 eV were 0.4 eV from measured ones on average, and anion vacancies' 0.6 eV; formation energies were 0.5 eV off for Schottky and Frenkel pairs, nearly all in halides, and a like calculation of neutral oxygen vacancies was 0.8 eV off."}}, "run_times": {"this_property": ["Our DFT code, r²SCAN single point, 2 runs (13 atoms): 17 s (5×5×5 k-mesh) and 18 s (3×3×3 k-mesh) on 4 vCPUs (Intel Xeon Platinum 8259CL).", "Our DFT code, r²SCAN single point with band energies, 2 runs (13 atoms, 4×4×4 k-mesh): 17 s (bands at 21 k-points) and 30 s (bands at 34 k-points) on 4 vCPUs.", "Our DFT code, HSE06 single point (13 atoms, 4×4×4 k-mesh): 64 s on 16 vCPUs (AMD EPYC).", "Our DFT code, r²SCAN single point with band energies (13 atoms, 4×4×4 k-mesh, bands at 4 k-points): 14 s on 4 vCPUs (AMD EPYC).", "Our DFT code, r²SCAN DFPT Γ-point phonons, permittivity and Born charges with their ground state (13 atoms, 4×4×4 k-mesh, 6×6×6 k-mesh for the density and further k-points of its own for the field's response): 80 s on 16 vCPUs (AMD EPYC).", "pydefect, finite-size charge corrections, 9 runs: 2 to 3 s each on 4 vCPUs, summing to 22 s.", "Its runs, timed or not, include those on the perfect crystal, and any on an element, but not those behind its hull of competing phases."]}}